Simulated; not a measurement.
{"material": "Tl(0001) on Si-ended CoSi(111) (FeSi structure)", "family": "metal films on silicides and a germanide", "design": {"metal": "Tl(0001)", "substrate": "CoSi(111):Si"}, "interface": "Tl(0001) on Si-ended CoSi(111) (FeSi structure)", "metal_structure": "hcp", "model": "A clean film on a clean face, at 0 K. It is strained to a common cell with at least six of its atoms to a layer, and never to a smaller one or a multiple of that, even where the two lattices match, so it usually meets the face at many different sites. The work of adhesion is the work to part them, or twice the metal's surface energy if that is less. The contact angle follows from it by the Young–Dupré equation.", "method": "r²SCAN+rVV10 with PAW at 450 eV, in the DFT code. The learned potential PET-MAD searched for the face's reconstruction and the film's placing, and DFT relaxed the lowest that it found, with the ceramic's lower half held and the film's outer layers rigid. There is no dipole correction. Each material's crystal and surface energy, and an insulator's band edges, were calculated once beforehand, and aren't among this design's timed runs.", "check_against_measurements": {"summary": "No measurement of wetting was found for these crystals, so the values are unchecked. On insulating oxides and halides, the same method's changes were 0.73 J/m² off, against 0.84 for predicting none.", "properties": {}}, "warnings": ["This face's ending names its highest atoms, or an ionic crystal's highest cation, which needn't make up its whole outer plane."], "work_of_adhesion_J_per_m2": 0.94, "work_to_part_J_per_m2": 1.72, "work_to_part_before_sides_relax_J_per_m2": 1.98, "work_to_part_by_PET_MAD_J_per_m2": 1.4, "given_back_as_sides_relax_J_per_m2": {"film": 0.2, "ceramic": 0.06}, "contact_angle_degrees": 0, "metal_surface_energy_J_per_m2": 0.47, "ceramic_surface_energy_mean_of_both_faces_J_per_m2": 2.83, "first_layer_above_highest_ceramic_atom_angstrom": 1.79, "first_layer_to_nearest_ceramic_atom": {"Tl–Co": {"least_angstrom": 2.67, "mean_angstrom": 3.03, "film_atoms": 13, "film_atoms_near_the_least": 7, "near_means_within_angstrom": 0.35}, "Tl–Si": {"least_angstrom": 2.78, "mean_angstrom": 3.04, "film_atoms": 13, "film_atoms_near_the_least": 10, "near_means_within_angstrom": 0.35}}, "in_the_top_angstrom_of_a_cell_of_the_bare_face": "1 Si and 3 Co", "area_angstrom2": 132.7, "film_principal_strains": [-0.0162, -0.0162], "angle_as_laid_between_film_shortest_in_plane_bond_and_face_shortest_repeat_degrees": 13.9, "k_mesh": [3, 3, 1], "crystals": ["CoSi is indexed in P213, with a = 4.376 Å, as DFT relaxed it. It started from the Crystallography Open Database's entry 1010036, which PET-MAD relaxed first."], "structure_relaxed_by_PET_MAD": {"cell_angstrom": [[12.376, 0.0, 0.0], [6.188, 10.718, 0.0], [0.0, 0.0, 31.287]], "elements": ["Co", "Co", "Co", "Co", "Si", "Si", "Si", "Si", "Si", "Si", "Si", "Si", "Si", "Si", "Si", "Si", "Co", "Co", "Co", "Co", "Co", "Co", "Co", "Co", "Co", "Co", "Co", "Co", "Si", "Si", "Si", "Si", "Co", "Co", "Co", "Co", "Si", "Si", "Si", "Si", "Si", "Si", "Si", "Si", "Si", "Si", "Si", "Si", "Co", "Co", "Co", "Co", "Co", "Co", "Co", "Co", "Co", "Co", "Co", "Co", "Si", "Si", "Si", "Si", "Co", "Co", "Co", "Co", "Si", "Si", "Si", "Si", "Si", "Si", "Si", "Si", "Si", "Si", "Si", "Si", "Co", "Co", "Co", "Co", "Co", "Co", "Co", "Co", "Co", "Co", "Co", "Co", "Si", "Si", "Si", "Si", "Co", "Co", "Co", "Co", "Si", "Si", "Si", "Si", "Si", "Si", "Si", "Si", "Si", "Si", "Si", "Si", "Co", "Co", "Co", "Co", "Co", "Co", "Co", "Co", "Co", "Co", "Co", "Co", "Si", "Si", "Si", "Si", "Tl", "Tl", "Tl", "Tl", "Tl", "Tl", "Tl", "Tl", "Tl", "Tl", "Tl", "Tl", "Tl", "Tl", "Tl", "Tl", "Tl", "Tl", "Tl", "Tl", "Tl", "Tl", "Tl", "Tl", "Tl", "Tl", "Tl", "Tl", "Tl", "Tl", "Tl", "Tl", "Tl", "Tl", "Tl", "Tl", "Tl", "Tl", "Tl", "Tl", "Tl", "Tl", "Tl", "Tl", "Tl", "Tl", "Tl", "Tl", "Tl", "Tl", "Tl", "Tl"], "positions_angstrom": [[6.187, 3.572, 5.5], [9.281, 8.931, 5.5], [12.375, 3.572, 5.5], [15.469, 8.931, 5.5], [3.705, 0.265, 5.999], [6.799, 5.624, 5.999], [9.893, 0.265, 5.999], [12.987, 5.624, 5.999], [4.104, 3.075, 5.998], [7.198, 8.434, 5.998], [10.292, 3.075, 5.998], [13.386, 8.434, 5.998], [1.471, 2.016, 5.998], [4.565, 7.375, 5.998], [7.659, 2.016, 5.998], [10.753, 7.375, 5.998], [5.493, 1.392, 6.777], [8.587, 6.751, 6.777], [11.681, 1.392, 6.777], [14.775, 6.751, 6.777], [8.422, 4.06, 6.777], [11.516, 9.419, 6.777], [14.61, 4.06, 6.777], [17.704, 9.419, 6.777], [4.648, 5.263, 6.778], [7.742, 10.622, 6.778], [10.836, 5.263, 6.778], [13.93, 10.622, 6.778], [6.188, 3.572, 7.635], [9.282, 8.931, 7.635], [12.376, 3.572, 7.635], [15.47, 8.931, 7.635], [3.094, 1.786, 7.872], [6.188, 7.145, 7.872], [9.282, 1.786, 7.872], [12.376, 7.145, 7.872], [3.674, 3.917, 8.521], [6.769, 9.276, 8.521], [9.863, 3.917, 8.521], [12.957, 9.276, 8.521], [0.957, 1.223, 8.521], [4.052, 6.582, 8.521], [7.146, 1.223, 8.521], [10.24, 6.582, 8.521], [4.649, 0.217, 8.521], [7.743, 5.576, 8.521], [10.837, 0.217, 8.521], [13.931, 5.576, 8.521], [5.541, 4.988, 9.318], [8.635, 10.347, 9.318], [11.729, 4.988, 9.318], [14.823, 10.347, 9.318], [5.286, 2.304, 9.318], [8.38, 7.663, 9.318], [11.474, 2.304, 9.318], [14.568, 7.663, 9.318], [7.737, 3.426, 9.318], [10.831, 8.785, 9.318], [13.925, 3.426, 9.318], [17.019, 8.785, 9.318], [3.094, 1.786, 10.128], [6.188, 7.146, 10.128], [9.282, 1.786, 10.128], [12.376, 7.146, 10.128], [0.0, 0.0, 10.363], [3.094, 5.359, 10.363], [6.188, 0.0, 10.363], [9.282, 5.359, 10.363], [6.768, 2.108, 11.079], [9.86, 7.465, 11.084], [12.957, 2.108, 11.087], [16.045, 7.472, 11.079], [7.167, 4.807, 11.082], [10.259, 10.159, 11.082], [13.357, 4.805, 11.086], [16.448, 10.167, 11.088], [4.629, 3.802, 11.081], [7.723, 9.16, 11.088], [10.825, 3.804, 11.082], [13.911, 9.164, 11.085], [2.434, 3.179, 11.845], [5.526, 8.542, 11.829], [8.624, 3.181, 11.827], [11.712, 8.536, 11.835], [2.213, 0.515, 11.829], [5.307, 5.878, 11.827], [8.404, 0.519, 11.843], [11.5, 5.875, 11.835], [4.631, 1.656, 11.827], [7.724, 7.017, 11.845], [10.824, 1.658, 11.831], [13.913, 7.021, 11.834], [-0.001, -0.002, 12.666], [3.094, 5.352, 12.664], [6.191, 0.002, 12.66], [9.278, 5.359, 12.664], [6.188, 3.571, 12.818], [9.28, 8.92, 12.828], [12.386, 3.576, 12.83], [15.461, 8.937, 12.828], [3.674, 0.324, 13.645], [6.761, 5.696, 13.668], [9.844, 0.329, 13.724], [12.958, 5.694, 13.692], [4.06, 3.004, 13.669], [7.168, 8.357, 13.727], [10.26, 3.022, 13.65], [13.342, 8.376, 13.693], [1.552, 2.026, 13.728], [4.623, 7.371, 13.639], [7.743, 2.012, 13.662], [10.822, 7.366, 13.699], [5.534, 1.43, 14.306], [8.643, 6.76, 14.343], [11.727, 1.442, 14.31], [14.83, 6.803, 14.296], [8.367, 4.076, 14.307], [11.444, 9.444, 14.291], [14.573, 4.105, 14.34], [17.637, 9.431, 14.306], [4.662, 5.207, 14.307], [7.762, 10.557, 14.305], [10.853, 5.189, 14.295], [13.912, 10.567, 14.334], [6.186, 3.566, 15.098], [9.291, 8.912, 15.127], [12.394, 3.594, 15.13], [15.44, 8.94, 15.133], [15.506, 9.98, 17.726], [18.597, 10.698, 16.568], [19.586, 13.744, 17.678], [20.378, 17.268, 16.87], [22.017, 11.6, 16.64], [22.479, 14.915, 16.764], [17.683, 7.302, 16.592], [25.429, 11.954, 16.727], [26.466, 15.906, 16.776], [20.747, 8.29, 17.678], [16.125, 13.167, 16.639], [29.547, 16.568, 16.871], [24.371, 8.978, 16.852], [13.878, 8.428, 20.197], [17.406, 9.147, 20.24], [18.048, 12.446, 20.221], [19.164, 15.889, 20.191], [20.597, 10.243, 20.255], [21.694, 13.436, 20.283], [22.429, 16.737, 19.775], [23.884, 10.835, 19.772], [24.843, 14.194, 19.256], [25.786, 17.296, 20.285], [27.09, 11.867, 20.304], [28.275, 15.033, 19.802], [22.968, 7.584, 20.148], [15.351, 9.777, 23.028], [18.683, 10.601, 23.028], [19.635, 13.899, 23.028], [20.587, 17.197, 23.028], [22.015, 11.426, 23.028], [22.967, 14.724, 23.028], [17.731, 7.303, 23.028], [25.347, 12.25, 23.028], [26.299, 15.548, 23.028], [21.063, 8.128, 23.028], [16.303, 13.075, 23.028], [29.631, 16.372, 23.028], [24.395, 8.952, 23.028], [13.923, 8.403, 25.787], [17.255, 9.227, 25.787], [18.207, 12.525, 25.787], [19.159, 15.823, 25.787], [20.587, 10.052, 25.787], [21.539, 13.349, 25.787], [22.491, 16.647, 25.787], [23.919, 10.876, 25.787], [24.871, 14.174, 25.787], [25.823, 17.472, 25.787], [27.251, 11.7, 25.787], [28.203, 14.998, 25.787], [22.967, 7.578, 25.787]]}, "structure_relaxed_by_DFT": {"cell_angstrom": [[12.376, 0.0, 0.0], [6.188, 10.718, 0.0], [0.0, 0.0, 31.287]], "elements": ["Co", "Co", "Co", "Co", "Si", "Si", "Si", "Si", "Si", "Si", "Si", "Si", "Si", "Si", "Si", "Si", "Co", "Co", "Co", "Co", "Co", "Co", "Co", "Co", "Co", "Co", "Co", "Co", "Si", "Si", "Si", "Si", "Co", "Co", "Co", "Co", "Si", "Si", "Si", "Si", "Si", "Si", "Si", "Si", "Si", "Si", "Si", "Si", "Co", "Co", "Co", "Co", "Co", "Co", "Co", "Co", "Co", "Co", "Co", "Co", "Si", "Si", "Si", "Si", "Co", "Co", "Co", "Co", "Si", "Si", "Si", "Si", "Si", "Si", "Si", "Si", "Si", "Si", "Si", "Si", "Co", "Co", "Co", "Co", "Co", "Co", "Co", "Co", "Co", "Co", "Co", "Co", "Si", "Si", "Si", "Si", "Co", "Co", "Co", "Co", "Si", "Si", "Si", "Si", "Si", "Si", "Si", "Si", "Si", "Si", "Si", "Si", "Co", "Co", "Co", "Co", "Co", "Co", "Co", "Co", "Co", "Co", "Co", "Co", "Si", "Si", "Si", "Si", "Tl", "Tl", "Tl", "Tl", "Tl", "Tl", "Tl", "Tl", "Tl", "Tl", "Tl", "Tl", "Tl", "Tl", "Tl", "Tl", "Tl", "Tl", "Tl", "Tl", "Tl", "Tl", "Tl", "Tl", "Tl", "Tl", "Tl", "Tl", "Tl", "Tl", "Tl", "Tl", "Tl", "Tl", "Tl", "Tl", "Tl", "Tl", "Tl", "Tl", "Tl", "Tl", "Tl", "Tl", "Tl", "Tl", "Tl", "Tl", "Tl", "Tl", "Tl", "Tl"], "positions_angstrom": [[6.187, 3.572, 5.5], [9.281, 8.931, 5.5], [12.375, 3.572, 5.5], [15.469, 8.931, 5.5], [3.705, 0.265, 5.999], [6.799, 5.624, 5.999], [9.893, 0.265, 5.999], [12.987, 5.624, 5.999], [4.104, 3.075, 5.998], [7.198, 8.434, 5.998], [10.292, 3.075, 5.998], [13.386, 8.434, 5.998], [1.471, 2.016, 5.998], [4.565, 7.375, 5.998], [7.659, 2.016, 5.998], [10.753, 7.375, 5.998], [5.493, 1.392, 6.777], [8.587, 6.751, 6.777], [11.681, 1.392, 6.777], [14.775, 6.751, 6.777], [8.422, 4.06, 6.777], [11.516, 9.419, 6.777], [14.61, 4.06, 6.777], [17.704, 9.419, 6.777], [4.648, 5.263, 6.778], [7.742, 10.622, 6.778], [10.836, 5.263, 6.778], [13.93, 10.622, 6.778], [6.188, 3.572, 7.635], [9.282, 8.931, 7.635], [12.376, 3.572, 7.635], [15.47, 8.931, 7.635], [3.094, 1.786, 7.872], [6.188, 7.145, 7.872], [9.282, 1.786, 7.872], [12.376, 7.145, 7.872], [3.674, 3.917, 8.521], [6.769, 9.276, 8.521], [9.863, 3.917, 8.521], [12.957, 9.276, 8.521], [0.957, 1.223, 8.521], [4.052, 6.582, 8.521], [7.146, 1.223, 8.521], [10.24, 6.582, 8.521], [4.649, 0.217, 8.521], [7.743, 5.576, 8.521], [10.837, 0.217, 8.521], [13.931, 5.576, 8.521], [5.541, 4.988, 9.318], [8.635, 10.347, 9.318], [11.729, 4.988, 9.318], [14.823, 10.347, 9.318], [5.286, 2.304, 9.318], [8.38, 7.663, 9.318], [11.474, 2.304, 9.318], [14.568, 7.663, 9.318], [7.737, 3.426, 9.318], [10.831, 8.785, 9.318], [13.925, 3.426, 9.318], [17.019, 8.785, 9.318], [3.094, 1.786, 10.128], [6.188, 7.146, 10.128], [9.282, 1.786, 10.128], [12.376, 7.146, 10.128], [0.0, 0.0, 10.363], [3.094, 5.359, 10.363], [6.188, 0.0, 10.363], [9.282, 5.359, 10.363], [6.771, 2.104, 11.078], [9.866, 7.462, 11.083], [12.961, 2.103, 11.084], [16.049, 7.469, 11.078], [7.168, 4.811, 11.078], [10.26, 10.163, 11.078], [13.357, 4.812, 11.083], [16.451, 10.172, 11.084], [4.626, 3.801, 11.078], [7.719, 9.16, 11.084], [10.821, 3.803, 11.078], [13.906, 9.16, 11.083], [2.436, 3.182, 11.846], [5.53, 8.546, 11.836], [8.628, 3.186, 11.829], [11.716, 8.537, 11.851], [2.21, 0.515, 11.836], [5.304, 5.878, 11.831], [8.403, 0.517, 11.845], [11.501, 5.876, 11.851], [4.634, 1.653, 11.831], [7.727, 7.017, 11.847], [10.826, 1.655, 11.836], [13.913, 7.02, 11.851], [0.001, -0.0, 12.659], [3.091, 5.357, 12.651], [6.19, -0.005, 12.65], [9.284, 5.363, 12.65], [6.189, 3.572, 12.829], [9.284, 8.922, 12.831], [12.385, 3.578, 12.831], [15.463, 8.935, 12.831], [3.676, 0.309, 13.647], [6.767, 5.684, 13.655], [9.851, 0.319, 13.713], [12.957, 5.686, 13.714], [4.07, 3.013, 13.656], [7.175, 8.367, 13.715], [10.271, 3.029, 13.644], [13.351, 8.375, 13.715], [1.544, 2.027, 13.716], [4.617, 7.379, 13.644], [7.731, 2.014, 13.652], [10.823, 7.372, 13.715], [5.527, 1.429, 14.294], [8.639, 6.761, 14.325], [11.72, 1.436, 14.309], [14.83, 6.787, 14.314], [8.374, 4.068, 14.29], [11.461, 9.446, 14.315], [14.579, 4.098, 14.323], [17.649, 9.43, 14.308], [4.667, 5.216, 14.292], [7.761, 10.566, 14.308], [10.842, 5.199, 14.314], [13.917, 10.571, 14.318], [6.189, 3.565, 15.136], [9.283, 8.916, 15.134], [12.395, 3.58, 15.132], [15.456, 8.941, 15.135], [15.511, 10.053, 17.684], [18.584, 10.706, 16.548], [19.603, 13.704, 17.646], [20.382, 17.42, 16.936], [22.018, 11.619, 16.617], [22.319, 15.007, 16.64], [17.67, 7.285, 16.592], [25.394, 11.778, 16.626], [26.623, 16.02, 16.641], [20.672, 8.306, 17.658], [16.085, 13.185, 16.598], [29.677, 16.505, 16.932], [24.23, 8.906, 16.93], [13.892, 8.433, 20.04], [17.466, 9.087, 20.063], [17.967, 12.393, 20.061], [19.114, 15.884, 20.04], [20.604, 10.332, 20.106], [21.771, 13.465, 20.103], [22.423, 16.682, 19.718], [23.921, 10.901, 19.73], [24.807, 14.209, 18.809], [25.736, 17.174, 20.104], [27.009, 11.974, 20.122], [28.209, 15.035, 19.694], [22.944, 7.622, 20.012], [15.351, 9.781, 22.818], [18.683, 10.606, 22.818], [19.635, 13.904, 22.818], [20.587, 17.202, 22.818], [22.015, 11.43, 22.818], [22.967, 14.728, 22.818], [17.731, 7.308, 22.818], [25.347, 12.255, 22.818], [26.299, 15.552, 22.818], [21.063, 8.132, 22.818], [16.303, 13.079, 22.818], [29.631, 16.377, 22.818], [24.395, 8.957, 22.818], [13.922, 8.407, 25.577], [17.255, 9.232, 25.577], [18.207, 12.53, 25.577], [19.159, 15.827, 25.577], [20.587, 10.056, 25.577], [21.539, 13.354, 25.577], [22.491, 16.652, 25.577], [23.919, 10.88, 25.577], [24.871, 14.178, 25.577], [25.823, 17.476, 25.577], [27.251, 11.705, 25.577], [28.203, 15.003, 25.577], [22.967, 7.583, 25.577]]}, "work_of_adhesion_is_capped": "The calculated work to part is larger than the metal's own work of cohesion, so the work of adhesion is the latter. The work to part is the interface's, and a margin of under about 0.1 J/m² doesn't settle which would break first.", "run_times": ["search of a film's placings with PET-MAD (180 atoms): 129 s on 16 vCPUs (AMD EPYC).", "r²SCAN+rVV10 relaxation of a slab (180 atoms): 699 s on 60 vCPUs (AMD EPYC).", "r²SCAN+rVV10 relaxation of a slab, 4 runs (52 to 128 atoms): 130 to 1,011 s each on 16 vCPUs (AMD EPYC, Intel Xeon)."]}